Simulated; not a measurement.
{"formula": "GeTeSe", "space_group": "Pmm2", "property": "optical response and colour of a metal", "method": {"name": "r²SCAN+rVV10", "program": "dft", "known_error": "In our tests on 21 metals, its reflectance near 633 nm missed the measured one by 4 percentage points in the median, but by 19 to 28 in copper, TiN and AuAl₂, and in an earlier test by 38 in VN."}, "notes": ["The spectrum is that of independent particles, without local fields or spin–orbit coupling. The free electrons' damping isn't calculated, but taken as 0.1 eV. The transitions between bands are smeared by 0.1 eV, and their lifetimes, which would smooth peaks and dips, are left out.", "A reflectance is a flat surface's at normal incidence, and the colour is that of its mirror reflection in daylight. They and ε are means over polarisations. The film is free-standing and has that mean ε, and the sunlight is AM1.5G. The sphere is far smaller than the wavelength, and a value for a range is a mean over photon energy.", "Local fields would change ε most for light polarised perpendicular to its layers.", "The lowest plasmon is taken as the first energy at which ε₁ rises through zero with an ε₂ under 2, or under 5 if that zero is sharp. The strongest peak of energy loss can lie far higher."], "values": {"unscreened_plasma_energy_of_free_electrons_eV": 2.85, "least_unscreened_plasma_energy_over_polarisations_eV": 2.33, "polarisation_of_plasmon_and_onset": "along a", "lowest_plasmon_eV": 1.32, "interband_onset_eV": null, "width_of_clear_window_above_plasmon_eV": 0.29, "reflectance_percent": {"450 nm": 31, "550 nm": 31, "633 nm": 32, "650 nm": 31}, "permittivity_at_633_nm": {"ε1": 10, "ε2": 6.1}, "interband_ε2": {"0.5 eV": 4.5, "0.75 eV": 1.6, "1 eV": 1.4, "1.25 eV": 1.8, "1.5 eV": 2.4, "2 eV": 6.3, "3 eV": 7.0, "5 eV": 9.1}, "colour_CIELAB": {"L*": 63, "a*": 0, "b*": 0, "C*": 0}, "sunlight_absorbed_by_an_opaque_piece_percent": 67, "daylight_through_a_10_nm_film_percent": 48, "width_of_hyperbolic_range_eV": 0.41, "absorption_of_a_small_sphere_in_water_um2_per_um3": {"400 to 700 nm": 9.4, "700 to 1350 nm": 7.6}, "mean_interband_ε2_from_800_to_2500_nm": 2.0}, "structure": {"cell": {"a": 3.701, "b": 3.928, "c": 5.898}, "sites": [["Ge", "1a", 0, 0, 0], ["Te", "1b", 0, 0.5, 0.2921], ["Se", "1c", 0.5, 0, 0.7395]], "relaxed_in": "r²SCAN+rVV10", "starting_structure": "a calculated one from the Alexandria database"}, "ground_state": {"method": "r²SCAN+rVV10", "program": "dft", "energy_above_hull_meV_per_atom": 71, "magnetic_order": "none"}, "notes_on_the_results": {"notes": ["The free electrons' plasma energy is 2.85 eV (3.6 along a, 2.3 along b and 2.4 along c). The plasmon is given for light polarised along a, where the crystal conducts best. With the transitions between bands, the lowest plasmon lies at 1.32 eV, where that polarisation's ε₁ rises through zero and ε₂, with the free electrons' part, is 1.3. By axis, the lowest plasmons are: 1.32 eV along a, 0.76 eV along b and none under 8 eV (a zero at 0.73 eV is too damped) along c.", "Up to 8 eV, the mean ε₂ of the transitions between bands has a local peak of 15 at 4.2 eV. For light polarised along a, the ε₂ of the transitions between bands is already over 1 at 0.3 eV, the lowest energy that is looked at, so no onset is given. But it falls under 1 higher up. Counting only energies below 5 eV, it stays there longest from 0.90 eV, and that stretch ends at 1.61 eV. It stays under 1 from the plasmon up to 1.61 eV, which is a clear window of 0.29 eV.", "At 633 nm, by axis, ε is 7.1 + 3.7i along a, 8.2 + 8.2i along b and 15 + 6.4i along c. Depending on the polarisation, it reflects 24% along a, 33% along b and 37% along c, a contrast of 13 points.", "Between 0.5 and 5 eV, a small sphere of it in water absorbs with its most prominent peak at 1.15 eV, where its cross-section for each volume is 28 μm² per μm³ and ε is −3.4 + 1.5i for the polarisation that absorbs most. By 5 eV that cross-section has risen further, to 54. The sphere's plasmon needs ε₁ near −3.5 and a small ε₂.", "From 0.83 eV to 1.24 eV the crystal is hyperbolic: ε₁ is negative for one polarisation and positive for another, and in both larger in size than ε₂. The loss matters least at 1.05 eV, where ε is −6.1 + 1.9i along a, 6.7 + 2.7i along b and 6.6 + 2.0i along c. Its lower end is set by the positive ε₁, and just beyond it ε is 2.6 + 2.6i along c. Its upper end is set by the negative ε₁, and just beyond it ε is −1.2 + 1.4i along a."]}, "run_times": {"this_property": ["r²SCAN+rVV10 single point with independent-particle optics (3 atoms, 720 k-points, 360-point k-mesh for the optics, 48 bands, k·p interpolation between the k-points): 32 s on 4 vCPUs (AMD EPYC)."]}}